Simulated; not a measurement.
{"formula": "Na4V2(PO4)3", "space_group": "Cc", "property": "Bader charges", "method": {"name": "r²SCAN+U (U = 1 eV on V), with Bader's analysis of the density", "program": "our DFT code", "known_error": "In our tests on over 100 crystals, our DFT code's and VASP's mean charges of an element differed by 0.01 e in the median, and by about 0.3 e at most, in perchlorates, where our DFT code's match a calculation with all the electrons."}, "notes": ["A Bader charge is not an oxidation state: in a salt it's usually smaller, and in an alloy it also counts how the atoms share the space.", "Our own script averages the atoms' charges, and gives any maximum of the density on a bond between two like atoms of a non-metal or metalloid to those atoms.", "Electrons between the atoms, as in an electride, count as an atom's unless the density has a maximum there.", "The remaining notes are on the crystal's structure and ground state.", "The crystal's structure is within 0.1 Å of space group R-3c.", "r²SCAN+U can choose the wrong magnetic order, or give one to a crystal that really has none.", "With a U, an order of the d orbitals can distort a crystal far more than it really does."], "caution": "The crystal's structure or ground state is in some doubt; see the notes after the results.", "values": {"mean_charges_e": {"Na": 0.9, "V": 1.85, "P": 3.88, "O": -1.58}, "mean_basin_volumes_Å3": {"Na": 8.6, "V": 9.0, "P": 2.8, "O": 15.4}}, "structure": {"cell": {"a": 15.05, "b": 8.949, "c": 8.76, "beta": 123.51}, "sites": [["Na", "4a", 0, 0.0678, 0], ["Na", "4a", 0.0679, 0.2503, 0.387], ["Na", "4a", 0.1373, 0.4303, 0.7745], ["Na", "4a", 0.3165, 0.1124, 0.6367], ["V", "4a", 0.2143, 0.2505, 0.2421], ["V", "4a", 0.4223, 0.2499, 0.0335], ["P", "4a", 0.1692, 0.1005, 0.8385], ["P", "4a", 0.3185, 0.4524, 0.6387], ["P", "4a", 0.467, 0.1018, 0.4358], ["O", "4a", 0.0582, 0.3286, 0.1174], ["O", "4a", 0.079, 0.1714, 0.6571], ["O", "4a", 0.1589, 0.0717, 0.3193], ["O", "4a", 0.1613, 0.1399, 0.0006], ["O", "4a", 0.2364, 0.3535, 0.4772], ["O", "4a", 0.2553, 0.4508, 0.1907], ["O", "4a", 0.2736, 0.1571, 0.869], ["O", "4a", 0.363, 0.1603, 0.4066], ["O", "4a", 0.3839, 0.4508, 0.0911], ["O", "4a", 0.3995, 0.3509, 0.799], ["O", "4a", 0.4751, 0.1422, 0.2742], ["O", "4a", 0.4766, 0.0702, 0.9546]], "relaxed_in": "r²SCAN+U (U = 1 eV on V)", "starting_structure": "a calculated one from the Materials Cloud three-dimensional crystals database, as copied in the data set Massive Atomic Diversity"}, "ground_state": {"method": "r²SCAN+U", "program": "our DFT code", "energy_above_hull_meV_per_atom": 0, "magnetic_order": "ferromagnetic"}, "notes_on_the_results": {"notes": ["The remaining notes are on the crystal's structure and ground state.", "The crystal's relaxation began in space group R-3c with 42 atoms in the primitive cell, and didn't keep that symmetry.", "The ground state's Fermi level lies about 0.2 eV above a gap of about 0.4 eV, with 2 electrons between them for every 42 atoms, and about 0.1 eV below a gap of about 2.4 eV, with 2 holes between them for every 42 atoms. A functional without exact exchange, or a high symmetry, can spread out a carrier that the real crystal traps.", "The crystal comes out as a metal with its U, which suits insulators: a U favours moments, and an order of charges or orbitals that would open a gap can be missed."]}, "run_times": {"this_property": ["Our DFT code, r²SCAN+U single point with Bader charges (42 atoms, 192 k-points, spin-polarised): 11 min on 16 vCPUs (Intel Xeon)."]}}